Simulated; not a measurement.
{"formula": "Ca2AgSn5", "space_group": "I-42m", "property": "optical response and colour of a metal", "method": {"name": "r²SCAN", "program": "dft", "known_error": "In our tests on 21 metals, its reflectance near 633 nm missed the measured one by 4 percentage points in the median, but by 19 to 28 in copper, TiN and AuAl₂, and in an earlier test by 38 in VN."}, "notes": ["The spectrum is that of independent particles, without local fields or spin–orbit coupling. The free electrons' damping isn't calculated, but taken as 0.1 eV. The transitions between bands are smeared by 0.1 eV, and their lifetimes, which would smooth peaks and dips, are left out.", "A reflectance is a flat surface's at normal incidence, and the colour is that of its mirror reflection in daylight. They and ε are means over polarisations. The film is free-standing and has that mean ε, and the sunlight is AM1.5G. The sphere is far smaller than the wavelength, and a value for a range is a mean over photon energy.", "The lowest plasmon is taken as the first energy at which ε₁ rises through zero with an ε₂ under 2, or under 5 if that zero is sharp. The strongest peak of energy loss can lie far higher. Over 8 eV ε₁ often grazes zero, so the plasmon can be many eV wide, and another zero could have counted. Its energy hasn't been tested against measurement.", "The remaining notes are on the crystal's structure and ground state.", "r²SCAN puts grey tin, the reference for Sn, about 0.1 eV per atom too far below white tin, the metal (against the real difference in Mehl et al., arXiv:2010.07168). So a metal's formation energy can be about 0.1 eV too high for each Sn atom, as our fit to measured intermetallics also finds, with a wide scatter. That changes its energy above the hull only where elemental Sn is a competing phase."], "structure": {"cell": {"a": 6.849, "c": 8.907}, "sites": [["Ca", "4c", 0, 0.5, 0], ["Ag", "2a", 0, 0, 0], ["Sn", "2b", 0, 0, 0.5], ["Sn", "8i", 0.1989, 0.1989, 0.2448]], "relaxed_in": "r²SCAN", "starting_structure": "a calculated one from the Alexandria database"}, "values": {"unscreened_plasma_energy_of_free_electrons_eV": 4.56, "least_unscreened_plasma_energy_over_polarisations_eV": 3.42, "polarisation_of_plasmon_and_onset": "across c", "lowest_plasmon_eV": 12.7, "interband_onset_eV": null, "reflectance_percent": {"450 nm": 71, "550 nm": 73, "633 nm": 73, "650 nm": 73}, "permittivity_at_633_nm": {"ε1": -19, "ε2": 27}, "interband_ε2": {"0.5 eV": 83, "0.75 eV": 41, "1 eV": 45, "1.25 eV": 51, "1.5 eV": 48, "2 eV": 25, "3 eV": 9.6, "5 eV": 5.2}, "plasmonic_quality_−ε1/ε2_at_633_nm": 0.7, "colour_CIELAB": {"L*": 88, "a*": -1, "b*": 1, "C*": 1}, "sunlight_absorbed_by_an_opaque_piece_percent": 28, "daylight_through_a_10_nm_film_percent": 17, "width_of_hyperbolic_range_eV": 0.0, "absorption_of_a_small_sphere_in_water_um2_per_um3": {"400 to 700 nm": 12, "700 to 1350 nm": 2.7}, "mean_interband_ε2_from_800_to_2500_nm": 50}, "ground_state": {"method": "r²SCAN", "program": "dft", "energy_above_hull_meV_per_atom": 87, "magnetic_order": "none"}, "notes_on_the_results": {"notes": ["The free electrons' plasma energy is 4.56 eV (5.0 across c and 3.4 along c). The plasmon is given for light polarised across c, where the crystal conducts best. With the transitions between bands, the lowest plasmon lies at 12.70 eV, where that polarisation's ε₁ rises through zero and ε₂, with the free electrons' part, is 0.35.", "Up to 8 eV, the mean ε₂ of the transitions between bands has a local peak of 55 at 1.3 eV. For light polarised across c, the ε₂ of the transitions between bands is already over 1 at 0.3 eV, the lowest energy that is looked at, so no onset is given. A clear window, in which it stays under 1 just above the plasmon, is looked for only where the plasmon lies under 5 eV.", "At 633 nm, depending on the polarisation, it reflects 75% across c and 70% along c, a contrast of 5 points.", "The absorption of a small sphere of it in water has no strong, clear peak between 0.5 and 5 eV, but rises to 104 μm² per μm³ by 5 eV. The sphere's plasmon needs ε₁ near −3.5 and a small ε₂.", "From 0.55 eV to 1.45 eV, ε₁ is negative for one polarisation and positive for another. But to count as hyperbolic it has to be larger in size than ε₂ in both, and no such range is 0.05 eV wide. Within that stretch it comes nearest at 0.78 eV, where ε is −39 + 52i across c and 22 + 30i along c.", "The remaining notes are on the crystal's structure and ground state.", "The crystal's relaxation began in space group Fmm2 with 8 atoms in the primitive cell, and ended within 0.03 Å of the higher symmetry of space group I-42m."]}, "run_times": {"this_property": ["r²SCAN single point with independent-particle optics (8 atoms, 7×7×7 k-mesh, 124 bands, k·p interpolation between the k-points): 4.0 min on 4 vCPUs (Intel Xeon)."]}}